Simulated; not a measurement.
{"formula": "Ra2CrTaO6", "space_group": "Fm-3m", "property": "effective masses", "method": {"name": "r²SCAN+U without spin–orbit coupling or phonons, as the bare bands' conductivity masses, averaged over each edge's carriers at 300 K", "program": "The DFT code and BoltzTraP2 26.3.1"}, "notes": ["The distance to the next band is the least at one k-point, among the states within 0.1 eV of the edge.", "The masses are averaged over magnetic domains.", "The moments are held in their order, which a real crystal may have lost at 300 K. Another order, even of nearly the same energy, can halve or double a heavy mass.", "These masses can depend strongly on the U, and with the same U two codes differed by a quarter in one of our tests. Real carriers in such a crystal may hop as small polarons, which are left out.", "The remaining notes are on the crystal's structure and ground state.", "Nearly all the compounds of Ra from which the hull is built are copies of like elements' compounds, so a missing competing phase is likelier than usual.", "In our tests on oxides, the gap in r²SCAN with a U missed measured ones by 0.5 eV on average, and was about as often too wide as too narrow.", "r²SCAN+U can choose the wrong magnetic order, or give one to a crystal that really has none."], "caution": "Some of these results are doubtful; see the notes after them.", "values": {"electron_mass_mₑ": 0.82, "electron_density_of_states_mass_mₑ": 2.1, "effective_density_of_conduction_states_at_300_K_per_cm3": 7.7e+19, "distance_to_the_next_conduction_band_of_its_spin_eV": 0.06, "hole_mass_mₑ": 3.8, "hole_density_of_states_mass_mₑ": 4.6, "effective_density_of_valence_states_at_300_K_per_cm3": 2.5e+20, "distance_to_the_next_valence_band_of_its_spin_eV": 0.21}, "structure": {"cell": {"a": 8.171}, "sites": [["Ra", "8c", 0.25, 0.25, 0.25], ["Cr", "4a", 0, 0, 0], ["Ta", "4b", 0.5, 0.5, 0.5], ["O", "24e", 0.2533, 0, 0]], "relaxed_in": "r²SCAN+U (U = 1 eV on Cr)", "starting_structure": "a guess, made by putting other elements into a known structure and scaling its cell"}, "ground_state": {"method": "r²SCAN+U", "program": "dft", "energy_above_hull_meV_per_atom": 28, "magnetic_order": "antiferromagnetic"}, "notes_on_the_results": {"notes": ["The magnetic cell is twice as large as the crystal's primitive cell. That folds the bands, so the next band can be the same one, brought from another wavevector.", "The remaining notes are on the crystal's structure and ground state.", "The crystal lies 28 meV per atom above another structure of this formula, one built by analogy with a form of Ba₂CrTaO₆, in space group P6_3/mmc.", "In rougher runs, whose k-points may differ, another magnetic order lies only 0.8 meV per Cr above the one that is given, and has a gap in r²SCAN+U that is about 0.4 eV wider."], "on_the_method": {"known_error": "We have no test on magnets or on bands as narrow as its holes', whose masses depend strongly on the functional and the U, and whose real carriers often hop as small polarons."}}, "run_times": {"this_property": ["r²SCAN+U single point with band energies, 7 runs (20 atoms, 216 k-points, spin-polarised): from 34 s (bands at 17 k-points) to 3.3 min (bands at 320 k-points) on 16 vCPUs (Intel Xeon), summing to 12 min.", "BoltzTraP2, band interpolation and Boltzmann transport (20 atoms, 12 bands, 466 irreducible k-points): 19 s on 4 vCPUs (Intel Xeon).", "Together these used 3.2 vCPU-hours."]}}